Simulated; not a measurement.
{"material": "CsRu2As2", "space_group": "I4/mmm (139)", "method": "Plane-wave PAW DFT in our DFT code, on a perfect, fully ordered crystal, which may really be disordered, or stable only at another pressure or temperature. The main method, r²SCAN, relaxed it at 0 K within its space group, and searched its primitive cell for a lower electronic or magnetic state. Its Fermi surface is in r²SCAN, PBEsol, LAK (the meta-GGA of Lebeda, Aschebrock and Kümmel), HSE06 and r²SCAN with spin–orbit coupling, all from that structure and any moments, with no further search. Spin–orbit coupling is left out unless it's named. The interpolated bands were cut into sheets at a row of energies, for a thermal mean at 295 K, and Chambers's formula was summed over the electrons' semiclassical orbits on them, without magnetic breakdown. Except in any section on phonons, the scattering isn't calculated. Every state is assumed to have either the same mean free path λ or the same relaxation time, whose size then cancels from the weak-field Hall coefficient.", "definitions": "The Hall tensor R is that of E = (R B) × J, and is negative for electrons. Its mean is a third of its trace. The Hall density is 1/|eR|, from that mean, and counts the carriers only for a single round pocket. ρλ is the resistivity times an equal path, and its mean is that of the mean conductivity. The Hall mobility is the size of the mean R over the mean resistivity, so in an anisotropic metal it mixes directions. It's left out where the anisotropy is extreme, or puts it above the mobility for every choice of axes. The ballistic conductance is per area of the named plane. x lies along a, y in the plane of a and b, and z at right angles to both.", "tests": "Our tests, as shares of a Hall tensor's largest component (or of 0.5e-10 m³/C, if that is more), for assumed scattering: in the main method, finer meshes and sheets moved about 4,000 metals' tensors at 0 K by a median 0.3%, about one in 100 by over 10%, and the worst by 56%. Our own sum over the triangles stands in for the orbits where the usual sheets failed, where ρλ differs over tenfold between directions, or where the tensors at 0 and 295 K lie very far apart. In PBEsol, VASP with BoltzTraP2 repeated 131 cells of up to 8 atoms within a median 2.5% for equal paths and 5% for equal times, though a tenth were over about 20% off, and the worst 73%. The finer settings moved the mean transverse magnetoresistance at 100 T nm by a median 0.3% of itself and up to 20%, where it's over 0.001%. HSE06's k-mesh is twice as coarse as the others', and neither it nor the phonons' meshes were tested.", "lab_check": "Our Hall coefficients missed their lab check, which was fixed beforehand for equal paths. In 15 nonmagnetic compounds at room temperature, two of them silicides and none an aluminide, the main method's differed from the measured ones by a median 59%, with one sign wrong, and 5 of 14 elements' signs were wrong too. For equal times the compounds' differed by 57%, with no sign wrong. With the phonons' own scattering they differed by 39%, with no sign wrong, in the 14 that gave a value. Most of the measurements are of films or were read off figures, and three doubtful ones were left out. Other studies of three of our worst misses, which we looked for only afterwards, differ from those used by up to tenfold and lie nearer to ours, so these figures may overstate our errors up to twofold.", "series": ["Crystals in I4/mmm with 2 As, 2 Ru and 1 X in the primitive cell: Hall coefficients"], "doubts": ["Some of these results are doubtful; see the notes after them."], "with_the_phonons'_scattering": "Its phonons weren't calculated, so its stability is unchecked too.", "Hall_coefficient_at_295_K_for_assumed_scattering_1e-10_m3_C": {"r²SCAN": {"equal_mean_free_paths": {"field along a": 3.96, "field along c": 4.93, "mean": 4.29}, "equal_relaxation_times": {"field along a": 1.17, "field along c": 3.06, "mean": 1.8}}, "PBEsol": {"equal_mean_free_paths": {"field along a": 3.63, "field along c": 4.59, "mean": 3.95}, "equal_relaxation_times": {"field along a": 0.762, "field along c": 2.36, "mean": 1.3}}, "LAK": {"equal_mean_free_paths": {"field along a": 4.47, "field along c": 5.66, "mean": 4.87}, "equal_relaxation_times": {"field along a": 2.52, "field along c": 4.31, "mean": 3.12}}, "HSE06": {"equal_mean_free_paths": {"field along a": 5.19, "field along c": 6.83, "mean": 5.74}, "equal_relaxation_times": {"field along a": 3.64, "field along c": 6.79, "mean": 4.69}}, "r²SCAN with spin–orbit coupling": {"equal_mean_free_paths": {"field along a": 4.59, "field along c": 4.92, "mean": 4.7}, "equal_relaxation_times": {"field along a": 2.81, "field along c": 3.24, "mean": 2.96}}}, "its_mean_for_equal_paths": {"sign": "All 5 methods with a value have it positive, though they share that assumption.", "range_across_methods_1e-10_m3_C": 1.79, "as_percent_of_their_mean_size": 38.0}, "from_that_mean": {"r²SCAN": {"sign": "as of holes", "Hall_density_1e22_per_cm3": 1.46, "Hall_density_per_atom": 0.356, "Hall_mobility_for_each_nm_of_path_cm2_V_s": 1.98}, "PBEsol": {"sign": "as of holes", "Hall_density_1e22_per_cm3": 1.58, "Hall_density_per_atom": 0.386, "Hall_mobility_for_each_nm_of_path_cm2_V_s": 1.85}, "LAK": {"sign": "as of holes", "Hall_density_1e22_per_cm3": 1.28, "Hall_density_per_atom": 0.313, "Hall_mobility_for_each_nm_of_path_cm2_V_s": 2.17}, "HSE06": {"sign": "as of holes", "Hall_density_1e22_per_cm3": 1.09, "Hall_density_per_atom": 0.266, "Hall_mobility_for_each_nm_of_path_cm2_V_s": 2.51}, "r²SCAN with spin–orbit coupling": {"sign": "as of holes", "Hall_density_1e22_per_cm3": 1.33, "Hall_density_per_atom": 0.324, "Hall_mobility_for_each_nm_of_path_cm2_V_s": 2.13}}, "by_band_in_r²SCAN_for_equal_paths": {"about": "The bands near the Fermi level, upwards in energy, but for those with next to no part. Two that a screw axis sticks together on a face of the zone count as one.", "bands": [{"percent_of_the_conductivity": 14.3, "part_of_the_mean_Hall_coefficient_1e-10_m3_C": 3.0}, {"percent_of_the_conductivity": 20.7, "part_of_the_mean_Hall_coefficient_1e-10_m3_C": 0.961}, {"percent_of_the_conductivity": 26.9, "part_of_the_mean_Hall_coefficient_1e-10_m3_C": 0.916}, {"percent_of_the_conductivity": 32.7, "part_of_the_mean_Hall_coefficient_1e-10_m3_C": 1.14}, {"percent_of_the_conductivity": 5.1, "part_of_the_mean_Hall_coefficient_1e-10_m3_C": -1.2}, {"percent_of_the_conductivity": 0.3, "part_of_the_mean_Hall_coefficient_1e-10_m3_C": -0.537}]}, "magnetoresistance": {"about": "The rise of the resistivity in a field, in % and to no finer than 0.001, for equal paths. It depends only on the field times the path. A mean is over fields and currents along x, y and z. These values have no lab check.", "transverse_mean": {"r²SCAN": {"100 T nm": 1.3, "1000 T nm": 26.0}, "PBEsol": {"100 T nm": 0.98, "1000 T nm": 23.0}, "LAK": {"100 T nm": 1.4, "1000 T nm": 29.0}, "HSE06": {"100 T nm": 1.4, "1000 T nm": 27.0}, "r²SCAN with spin–orbit coupling": {"100 T nm": 0.93, "1000 T nm": 24.0}}, "longitudinal_mean": {"r²SCAN": {"100 T nm": 0.22, "1000 T nm": 2.2}, "PBEsol": {"100 T nm": 0.24, "1000 T nm": 2.2}, "LAK": {"100 T nm": 0.16, "1000 T nm": 2.1}, "HSE06": {"100 T nm": 0.15, "1000 T nm": 2.2}, "r²SCAN with spin–orbit coupling": {"100 T nm": 0.11, "1000 T nm": 1.5}}, "in_r²SCAN_at_100_T_nm": {"field along x": {"current along x": 0.11, "current along y": 0.28, "current along z": 3.0}, "field along y": {"current along x": 0.28, "current along y": 0.11, "current along z": 3.0}, "field along z": {"current along x": 0.57, "current along y": 0.57, "current along z": 0.46}}}, "Fermi_surface": {"r²SCAN": {"rho_lambda_1e-16_ohm_m2": {"along a": 16.1, "along c": 70.5, "mean": 21.7}, "mean_speed_1e5_m_s": 4.01, "ballistic_conductance_1e15_S_m2": {"(001)": 0.131, "(100)": 0.403, "(110)": 0.41, "(101)": 0.396, "(111)": 0.408}}, "PBEsol": {"rho_lambda_1e-16_ohm_m2": {"along a": 16.1, "along c": 61.6, "mean": 21.3}, "mean_speed_1e5_m_s": 3.84, "ballistic_conductance_1e15_S_m2": {"(001)": 0.145, "(100)": 0.408, "(110)": 0.412, "(101)": 0.401, "(111)": 0.41}}, "LAK": {"rho_lambda_1e-16_ohm_m2": {"along a": 16.5, "along c": 77.5, "mean": 22.4}, "mean_speed_1e5_m_s": 4.11, "ballistic_conductance_1e15_S_m2": {"(001)": 0.116, "(100)": 0.388, "(110)": 0.4, "(101)": 0.382, "(111)": 0.398}}, "HSE06": {"rho_lambda_1e-16_ohm_m2": {"along a": 17.1, "along c": 70.8, "mean": 22.9}, "mean_speed_1e5_m_s": 4.74, "ballistic_conductance_1e15_S_m2": {"(001)": 0.125, "(100)": 0.379, "(110)": 0.39, "(101)": 0.373, "(111)": 0.388}}, "r²SCAN with spin–orbit coupling": {"rho_lambda_1e-16_ohm_m2": {"along a": 16.2, "along c": 80.8, "mean": 22.1}, "mean_speed_1e5_m_s": 3.82, "ballistic_conductance_1e15_S_m2": {"(001)": 0.128, "(100)": 0.399, "(110)": 0.405, "(101)": 0.392, "(111)": 0.402}}}, "at_0_K": {"Hall_coefficient_1e-10_m3_C": {"r²SCAN": {"equal_mean_free_paths": {"field along a": 3.99, "field along c": 4.95, "mean": 4.31}, "equal_relaxation_times": {"field along a": 1.19, "field along c": 3.1, "mean": 1.83}}}, "largest_change_of_a_component_with_finer_meshes_and_sheets_in_r²SCAN": {"equal_mean_free_paths": {"1e-10_m3_C": 0.013, "percent_of_the_largest_component": 0.3}, "equal_relaxation_times": {"1e-10_m3_C": 0.012, "percent_of_the_largest_component": 0.4}}}, "second_code": {"method": "VASP 6.6.1's PBEsol bands on the same structure, interpolated by BoltzTraP2 and summed at 295 K by our own code. That interpolation converges slowly where bands cross, so its values on a coarser mesh are given too.", "Hall_coefficient_1e-10_m3_C_from_3864_distinct_k_points": {"equal_mean_free_paths": {"field along a": 3.71, "field along c": 4.58, "mean": 4.0}, "equal_relaxation_times": {"field along a": 0.863, "field along c": 2.18, "mean": 1.3}}, "Hall_coefficient_1e-10_m3_C_from_1683_distinct_k_points": {"equal_mean_free_paths": {"field along a": 4.01, "field along c": 4.58, "mean": 4.2}, "equal_relaxation_times": {"field along a": 1.55, "field along c": 2.65, "mean": 1.92}}, "largest_difference_from_dft's_PBEsol_as_percent_of_its_largest_component": {"equal_mean_free_paths": 1.7, "equal_relaxation_times": 7.8}}, "copper_calculated_likewise": {"Hall_coefficient_at_295_K_1e-10_m3_C": {"with_the_phonons'_scattering": {"r²SCAN": -0.399, "PBEsol": -0.389, "RPBE": -0.477}, "equal_mean_free_paths": {"r²SCAN": -0.357, "PBEsol": -0.358, "LAK": -0.35, "HSE06": -0.375}, "equal_relaxation_times": {"r²SCAN": -0.452, "PBEsol": -0.453, "LAK": -0.444, "HSE06": -0.472}}, "transverse_magnetoresistance_at_100_T_nm_percent": {"r²SCAN": 0.027, "PBEsol": 0.027, "LAK": 0.027, "HSE06": 0.028}}, "structure_in_r²SCAN": {"conventional_cell": {"lengths_A": [4.0761, 4.0761, 14.6943], "angles_deg": [90.0, 90.0, 90.0]}, "primitive_vectors_A": [[-2.0381, 2.0381, 7.3471], [2.0381, -2.0381, 7.3471], [2.0381, 2.0381, -7.3471]], "fractional_sites": [["Cs", 0.0, 0.0, 0.0], ["Ru", 0.75, 0.25, 0.5], ["Ru", 0.25, 0.75, 0.5], ["As", 0.3384, 0.3384, 0.0], ["As", 0.6616, 0.6616, 0.0]]}, "notes_on_the_results": {"doubts": ["In HSE06 the program warned of a possible lower state, with a gap or unpaired spins, though true metals can get that warning too. None was searched for.", "In r²SCAN its ρλ differs 4.4-fold between directions, so a polycrystal's Hall coefficient can lie far from this mean."]}, "run_times": ["r²SCAN relaxation of the crystal, with a search for lower electronic states, in our DFT code (5 atoms): 384 s on 32 vCPUs (AMD EPYC).", "r²SCAN Fermi sheets at 295 K, with their orbits in a magnetic field, in our DFT code (5 atoms): 687 s on 16 vCPUs (AMD EPYC 9755).", "r²SCAN Fermi sheets at 0 K, with their orbits in a magnetic field, in our DFT code, 2 runs (5 atoms): 24 to 108 s each on 16 vCPUs (AMD EPYC, Intel Xeon).", "PBEsol Fermi sheets at 295 K, with their orbits in a magnetic field, in our DFT code (5 atoms): 166 s on 16 vCPUs (Intel Xeon).", "LAK Fermi sheets at 295 K, with their orbits in a magnetic field, in our DFT code (5 atoms): 112 s on 16 vCPUs (AMD EPYC).", "HSE06 Fermi sheets at 295 K, with their orbits in a magnetic field, in our DFT code (5 atoms): 122 s on 16 vCPUs (AMD EPYC).", "r²SCAN with spin–orbit coupling Fermi sheets at 295 K, with their orbits in a magnetic field, in our DFT code (5 atoms): 230 s on 16 vCPUs (Intel Xeon)."]}